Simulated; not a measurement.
{"formula": "TmIn3", "space_group": "Pm-3m", "property": "relaxed structure and ground state", "method": {"name": "LDA", "program": "our DFT code", "in_general": "The crystal is relaxed with density functional theory in our DFT code, a plane-wave PAW code, using LDA, the local density approximation, with spin. DFT starts from a learned potential's guess (PET-MAD or PET-OMat) where that lies near the starting structure, and from the starting structure too where the guess goes far. A few collinear magnetic orders are tried wherever a moment survives, and the relaxation keeps the starting symmetry unless such an order lowers it. All this is at 0 K, for perfectly ordered crystals, without zero-point energy, spin–orbit coupling, a Hubbard U or long-range dispersion forces.", "caveats": ["Holding 4f in the core can leave false steps in formation energy against La and Lu, which keep it in the valence. We haven't measured them in LDA. A frozen 4f shell overstates the lanthanides' contraction. In our r²SCAN tests against measured cells, insulators' volumes were typically 2% too large with Pr or Nd and 1 to 2% too small with Dy to Tm, against 0.5% too large with Y, La or Lu.", "Its PAW files were made for PBE, and in tests two programs' LDA formation energies typically differed by 0.01 eV per atom, and by 0.02 in oxides.", "Our PAW files hold the 4f electrons of Tm in the core, as those of a trivalent ion, so its 4f moments and levels are left out unless a method treats that shell by name."]}, "notes": ["Tm is calculated as trivalent, with its 4f electrons held in the core, so their moment and levels are left out. Its PAW file is pslibrary's, regenerated by Quantum ESPRESSO 7.5's atomic code with an added f projector that was set by agreement with VASP.", "Holding 4f in the core can leave false steps in formation energy against La and Lu, which keep it in the valence. We haven't measured them in LDA. A frozen 4f shell overstates the lanthanides' contraction. In our r²SCAN tests against measured cells, insulators' volumes were typically 2% too large with Pr or Nd and 1 to 2% too small with Dy to Tm, against 0.5% too large with Y, La or Lu."], "structure": {"cell": {"a": 4.473}, "sites": [["Tm", "1a", 0, 0, 0], ["In", "3c", 0, 0.5, 0.5]], "relaxed_in": "LDA", "starting_structure": "a measured one from the Crystallography Open Database", "before_relaxation": {"space_group": "Pm-3m", "cell": {"a": 4.549}, "sites": [["Tm", "1a", 0, 0, 0], ["In", "3c", 0, 0.5, 0.5]]}}, "values": {"volume_Å3_per_atom": 22.37, "density_g_per_cm3": 9.53, "formation_energy_eV_per_atom": -0.458, "band_gap_eV": 0.0, "magnetic_order_without_4f_moments": "none"}, "measured": ["Measured at an unlisted temperature: a = 4.549 Å (Yatsenko et al., Journal of the Less-Common Metals 90, 95, 1983; COD 1539395). The relaxed volume is 4.9% smaller."], "notes_on_the_results": {"notes": ["Relaxed TmIn₃: space group Pm-3m, 4 atoms in the primitive cell, 22.37 Å³ per atom, 9.53 g/cm³", "Neighbours: Tm has 12 In at 3.16 Å [cuboctahedron]. In has 4 Tm at 3.16 Å and 8 In at 3.16 Å [cuboctahedron].", "Formation energy: −0.458 eV per atom, from hcp Tm (space group P6_3/mmc) and tetragonal In (space group I4/mmm).", "Magnetism: no moments. No lower state came from starting with parallel or opposed spins. Tm's 4f moment is left out, since its 4f electrons are held in the core.", "Band gap (LDA): none, so it is a metal. The density of states at the Fermi level, averaged over about 0.1 eV, is 0.47 per eV per atom."]}, "run_times": {"this_calculation": ["Our DFT code, LDA single point, 8 runs: from 2 s (4 atoms, 500 k-points, light settings) to 15 s (8 atoms, 250 k-points, spin-polarised, light settings) on 4 vCPUs (Intel Xeon), summing to 48 s.", "Our DFT code, LDA relaxation, 2 runs (4 atoms): 13 s (500 k-points, 7 steps) and 22 s (2,916 k-points, 4 steps) on 4 vCPUs (Intel Xeon).", "Our DFT code, LDA single point with band energies (4 atoms, 500 k-points, bands at 118 k-points): 5 s on 4 vCPUs (Intel Xeon).", "Together these used 5.9 vCPU-minutes."]}}